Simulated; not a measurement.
{"formula": "PdP2", "space_group": "C2/c", "property": "point defect", "of": {"defect": "C on P's site"}, "method": {"name": "r²SCAN supercell at one k-point, searched from several starting structures in PBEsol, corrected for its size, and set against HSE06's band edges", "program": "VASP 6.6.1, with our DFT code for the band edges and the permittivity, and pydefect 0.10.1 for the correction", "known_error": "Twenty-four acceptors' levels were 0.26 eV from measured ones on average, and mostly too deep; formation energies were 0.5 eV off for Schottky and Frenkel pairs, nearly all in halides, and a like calculation of neutral oxygen vacancies was 0.8 eV off."}, "notes": ["Charges from +1 to −1 were calculated, in a supercell of 54 atoms whose images lie 10.0 Å apart. There, at one mean-value k-point, away from Γ, VASP relaxed eight defect structures with PBEsol, and then, with r²SCAN, the best at each charge that the defect held. A relaxation stops, often at its first step in the second functional, once it is predicted to gain under 4 meV more in the first or 8 meV in the second, and that gain is counted. One that runs out of steps may have up to 50 meV left. The size correction (after Kumagai and Oba) uses a static permittivity of 18 to 21 by axis.", "This method can miss carriers that trap themselves on low-spin Co in its oxides, so it may miss one on Pd here, and a shallow level may in truth be deep.", "Only the nearest neighbours are listed, so longer bonds may be left out."], "values": {"host_band_gap_eV": 1.0, "stable_charges": [0, -1], "transition_levels": [{"charges": "0/-1", "above_valence_band_eV": 0.02, "below_conduction_band_eV": 0.98, "kind": "shallow acceptor"}], "formation_energy_with_fermi_level_at_valence_band_top_eV": {"0": 3.06, "-1": 3.08}, "formation_energy_with_fermi_level_in_mid_gap_eV": 2.58, "growth_for_these_energies": {"favours_the_defect": "most", "chemical_potentials_from_elements_at_0_K_eV": {"C": 0.0, "P": -0.49}, "in_equilibrium_with": ["elemental C", "solid Pd₇P₃ from the Materials Project"]}}, "structure": {"cell": {"a": 6.894, "b": 5.864, "c": 5.887, "beta": 121.67}, "sites": [["Pd", "4c", 0.25, 0.25, 0], ["P", "8f", 0.1862, 0.1241, 0.334]], "relaxed_in": "r²SCAN", "starting_structure": "a calculated one from the Materials Project"}, "ground_state": {"method": "r²SCAN", "program": "our DFT code", "energy_above_hull_meV_per_atom": 0, "magnetic_order": "none"}, "notes_on_the_results": {"notes": ["Aligned by the mean electrostatic potential, HSE06's valence-band top lies 0.43 eV below r²SCAN's, and its conduction-band bottom 0.01 eV above r²SCAN's, whose gap is 0.56 eV with the supercell's settings. Unless it is said below, a deep level stays put while those edges move, so its depth changes by that edge's shift.", "The level (0/−1) is shallow: no deeper state of its hole was found by a search that began in PBEsol, and a hydrogen-like model with a calculated band mass of 0.69 free-electron masses binds it by roughly 0.024 eV.", "At a charge of −1, it has 2 P at 1.83 to 1.86 Å and 2 Pd at 2.27 Å, where P had 2 P at 2.22 Å and 2 Pd at 2.35 Å.", "The remaining notes are on the crystal's structure and ground state.", "At its size, the gap in r²SCAN is typically 20 to 40% too narrow, by our tests, and can be under half the real one."]}, "run_times": {"this_property": ["Our DFT code, r²SCAN single point (6 atoms, 100 k-points): 6 s on 4 vCPUs (AMD EPYC).", "Our DFT code, HSE06 single point with band energies (6 atoms, 150 k-points, bands at 10 k-points): 81 s on 16 vCPUs (AMD EPYC).", "Our DFT code, r²SCAN single point with band energies (6 atoms, 175 k-points, bands at 4 k-points): 6 s on 4 vCPUs (AMD EPYC).", "Our DFT code, r²SCAN DFPT Γ-point phonons, permittivity and Born charges with their ground state (6 atoms, 216 k-points, 405-point k-mesh for the density and further k-points of its own for the field's response): 43 s on 16 vCPUs (AMD EPYC).", "pydefect, finite-size charge corrections, 7 runs: 2 to 3 s each on 4 vCPUs, summing to 16 s.", "Its runs, timed or not, include those on the perfect crystal, and any on an element, but not those behind its hull of competing phases."]}}